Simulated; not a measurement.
{"formula": "GdTbZn2As2O2", "space_group": "P4mm", "property": "effective masses", "method": {"name": "r²SCAN without spin–orbit coupling or phonons, as the bare bands' conductivity masses, averaged over each edge's carriers at 300 K", "program": "Our DFT code and BoltzTraP2 26.3.1", "known_error": "We have no test on magnets, whose masses depend strongly on the functional."}, "notes": ["A carrier's mass is the harmonic mean over directions.", "The distance to the next band is the least at one k-point, among the states within 0.1 eV of the edge.", "Spin–orbit coupling on its heavy atoms can change the masses markedly.", "Real 4f levels, which are left out, can lie within the gap, and then take the place of a band edge.", "The moments are held in their order, which a real crystal may have lost at 300 K. Another order, even of nearly the same energy, can halve or double a heavy mass.", "The remaining notes are on the crystal's structure and ground state.", "Tb is calculated as trivalent, with its 4f electrons held in the core, so their moment and levels are left out. Its PAW file is pslibrary's, regenerated with an added f projector that was set by agreement with VASP.", "Tb's filled 4f level can really lie above the anions' bands, and narrow the gap greatly.", "The gap in r²SCAN is typically 20 to 30% too narrow, by our tests.", "r²SCAN can choose the wrong magnetic order, or give one to a crystal that really has none."], "structure": {"cell": {"a": 3.955, "c": 8.902}, "sites": [["Gd", "1a", 0, 0, 0], ["Tb", "1b", 0.5, 0.5, 0.2497], ["Zn", "2c", 0.5, 0, 0.6255], ["As", "1a", 0, 0, 0.4466], ["As", "1b", 0.5, 0.5, 0.8045], ["O", "2c", 0.5, 0, 0.1274]], "relaxed_in": "r²SCAN", "starting_structure": "a calculated one from the Open Quantum Materials Database"}, "values": {"electron_mass_mₑ": 0.37, "electron_masses_by_direction_mₑ": {"in the ab plane": 0.27, "along c": 1.2}, "electron_density_of_states_mass_mₑ": 0.48, "effective_density_of_conduction_states_at_300_K_per_cm3": 8.2e+18, "distance_to_the_next_conduction_band_of_its_spin_eV": 0.04, "hole_mass_mₑ": 0.41, "hole_masses_by_direction_mₑ": {"in the ab plane": 0.29, "along c": 1.9}, "hole_density_of_states_mass_mₑ": 2.5, "effective_density_of_valence_states_at_300_K_per_cm3": 9.7e+19, "distance_to_the_next_valence_band_of_its_spin_eV": 0.0}, "ground_state": {"method": "r²SCAN", "program": "our DFT code", "energy_above_hull_meV_per_atom": 0, "magnetic_order_without_the_4f_moments_of_Tb": "antiferromagnetic"}, "notes_on_the_results": {"notes": ["Two bands of one spin meet at the valence top, to within 5 meV.", "The magnetic cell is twice as large as the crystal's primitive cell. That folds the bands, so the next band can be the same one, brought from another wavevector."]}, "run_times": {"this_property": ["Our DFT code, r²SCAN single point with band energies, 6 runs (16 atoms, 150 k-points, spin-polarised): from 28 s (bands at 30 k-points) to 1.9 min (bands at 320 k-points) on 16 vCPUs, summing to 6.8 min.", "Our DFT code, r²SCAN single point with band energies (16 atoms, 150 k-points, bands at 1 k-point, spin-polarised): 80 s on 4 vCPUs (Intel Xeon).", "BoltzTraP2, band interpolation and Boltzmann transport (16 atoms, 16 bands, 640 irreducible k-points): 21 s on 4 vCPUs (AMD EPYC).", "Together these used 1.9 vCPU-hours."]}}